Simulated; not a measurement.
{"formula": "ScV4Si3", "space_group": "Amm2", "property": "magnetic moments under pressure", "method": {"name": "r²SCAN, from cells of slightly less and more volume with the shape and atoms relaxed, at 0 K", "program": "dft", "known_error": "In our tests of r²SCAN on three strongly magnetic metals, the net moment's fall with pressure was within 12% of the measured one in two of them, but three times too small in YFe₂, and in 29 crystals whose d ln m/d ln V was 1 or more, another meta-GGA found no magnetic order in half, and typically differed by a factor of two in the rest."}, "notes": ["The remaining notes are on the crystal's structure and ground state.", "r²SCAN can give a metal moments that are too large, or that the real one lacks, and can choose the wrong order."], "caution": "The crystal's structure or ground state is in some doubt; see the notes after the results.", "structure": {"cell": {"a": 4.93, "b": 12.499, "c": 7.429}, "sites": [["Sc", "4d", 0, 0.1163, 0], ["V", "2a", 0, 0, 0.3706], ["V", "2b", 0.5, 0, 0.8391], ["V", "4e", 0.5, 0.1286, 0.2411], ["V", "8f", 0.2511, 0.1685, 0.6153], ["Si", "2a", 0, 0, 0.7046], ["Si", "2b", 0.5, 0, 0.5001], ["Si", "4d", 0, 0.198, 0.3192], ["Si", "4e", 0.5, 0.1964, 0.9155]], "relaxed_in": "r²SCAN", "starting_structure": "a calculated one from the Alexandria database"}, "values": {"log_moment_slope_with_log_volume": 4.81, "hydrostatic_bulk_modulus_GPa": 133}, "ground_state": {"method": "r²SCAN", "program": "dft", "energy_above_hull_meV_per_atom": 62, "magnetic_order": "ferrimagnetic", "kind_of_order_is_decided_in_this_method": false}, "notes_on_the_results": {"notes": ["With 2% less and more volume (steps of 0.02 in ln V), and the shape and atoms relaxed, in the same magnetic order, the pressure changes by +2.79 and −2.53 GPa, which is a bulk modulus of 133 GPa. Each 1% of volume changes a by 0.38%, b by 0.32% and c by 0.31%.", "The integral of the spin density's size, which is 0.66 μB per atom, changes by −9.99% when squeezed and by +9.26% when stretched, so d ln m/d ln V is 4.81. The net moment changes by +0.004 and −0.012 μB per formula unit.", "The remaining notes are on the crystal's structure and ground state.", "In its magnetic order, a distortion shifts atoms by up to 0.02 Å, which is averaged out in the structure that is given."]}, "run_times": {"this_property": ["r²SCAN relaxation in a fixed cell, 7 runs (16 atoms, 384 k-points, spin-polarised): from 85 s (3 steps) to 6.1 min (6 steps) on 16 vCPUs, summing to 26 min."]}}